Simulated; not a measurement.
{"formula": "C38H20F12N4O4Pd2", "space_group": "P-1", "property": "electric field gradients and quadrupole couplings", "method": {"name": "r²SCAN+rVV10", "program": "dft", "known_error": "In our tests on 74 crystals, 83 quadrupole couplings of various elements lay typically 10% from the measured ones, and within 25% four times in five, though small ones can be far off."}, "notes": ["The gradients are for atoms at rest. Vzz is the tensor's principal value of largest size. A coupling is the size of eQVzz/h, for the isotope's tabulated quadrupole moment Q (Stone, IAEA, INDC(NDS)-0833, 2021). A site's number counts its element's sites in the structure's order.", "Our tests had no ²H, and no ¹⁴N in a molecule. Where water or a CH₃, NH₃ or NH₄ group turns, a measured coupling is an average, and can be far smaller."], "caution": "Some of these results are doubtful; see the notes after them.", "structure": {"cell": {"a": 5.173, "b": 10.672, "c": 15.809, "alpha": 79.49, "beta": 88.18, "gamma": 77.45}, "sites": [["N", "2i", 0.0566, 0.1969, 0.376], ["N", "2i", 0.211, 0.0152, 0.5878], ["H", "2i", 0.1501, 0.3565, 0.6833], ["H", "2i", 0.2305, 0.5691, 0.6092], ["H", "2i", 0.1811, 0.7713, 0.3288], ["H", "2i", 0.2323, 0.6507, 0.2172], ["H", "2i", 0.2368, 0.88, 0.9732], ["H", "2i", 0.2888, 0.6003, 0.4581], ["H", "2i", 0.3897, 0.3818, 0.4342], ["H", "2i", 0.4376, 0.2323, 0.2656], ["H", "2i", 0.4049, 0.9548, 0.3001], ["H", "2i", 0.5275, 0.4453, 0.1928], ["Pd", "2i", 0.1085, 0.9043, 0.6937], ["C", "2i", 0.0183, 0.4459, 0.6943], ["C", "2i", 0.0434, 0.6753, 0.9456], ["C", "2i", 0.0654, 0.5651, 0.6526], ["C", "2i", 0.0811, 0.0381, 0.511], ["C", "2i", 0.1017, 0.3196, 0.3333], ["C", "2i", 0.1016, 0.7892, 0.8783], ["C", "2i", 0.1329, 0.1558, 0.4568], ["C", "2i", 0.1951, 0.558, 0.2501], ["C", "2i", 0.1992, 0.8872, 0.9056], ["C", "2i", 0.2405, 0.9961, 0.8481], ["C", "2i", 0.3001, 0.2056, 0.5082], ["C", "2i", 0.3124, 0.3235, 0.2766], ["C", "2i", 0.3458, 0.1009, 0.8828], ["C", "2i", 0.3331, 0.7759, 0.373], ["C", "2i", 0.3511, 0.1125, 0.5857], ["C", "2i", 0.3608, 0.4426, 0.2358], ["C", "2i", 0.3915, 0.6801, 0.447], ["C", "2i", 0.4283, 0.3101, 0.4927], ["C", "2i", 0.4591, 0.8796, 0.3561], ["O", "2i", 0.0452, 0.7799, 0.8032], ["O", "2i", 0.2112, 0.0225, 0.7675], ["F", "2i", 0.1316, 0.675, 0.0243], ["F", "2i", 0.1564, 0.5609, 0.9232], ["F", "2i", 0.219, 0.3176, 0.0501], ["F", "2i", 0.2426, 0.22, 0.8404], ["F", "2i", 0.2962, 0.099, 0.9666], ["F", "2i", 0.3883, 0.9196, 0.1272]], "relaxed_in": "r²SCAN+rVV10", "starting_structure": "a measured one from the Crystallography Open Database"}, "values": {"sites": {"N1": {"Vzz_1e21_V_per_m2": 3.47, "asymmetry": 0.81, "Vzz_axis": "at 35° to its shortest bond (to C)", "isotope": "14N", "quadrupole_coupling_size_MHz": 1.71, "highest_NQR_line_MHz": 1.63}, "N2": {"Vzz_1e21_V_per_m2": -5.23, "asymmetry": 0.68, "Vzz_axis": "at 77° to its shortest bond (to C)", "isotope": "14N", "quadrupole_coupling_size_MHz": 2.58, "highest_NQR_line_MHz": 2.38}, "H1": {"Vzz_1e21_V_per_m2": 2.84, "asymmetry": 0.06, "isotope": "2H", "quadrupole_coupling_size_MHz": 0.196, "highest_NQR_line_MHz": 0.15}, "H2": {"Vzz_1e21_V_per_m2": 2.94, "asymmetry": 0.06, "isotope": "2H", "quadrupole_coupling_size_MHz": 0.203, "highest_NQR_line_MHz": 0.155}, "H3": {"Vzz_1e21_V_per_m2": 2.9, "asymmetry": 0.05, "isotope": "2H", "quadrupole_coupling_size_MHz": 0.2, "highest_NQR_line_MHz": 0.153}, "H4": {"Vzz_1e21_V_per_m2": 2.91, "asymmetry": 0.06, "isotope": "2H", "quadrupole_coupling_size_MHz": 0.201, "highest_NQR_line_MHz": 0.154}, "H5": {"Vzz_1e21_V_per_m2": 2.93, "asymmetry": 0.12, "isotope": "2H", "quadrupole_coupling_size_MHz": 0.203, "highest_NQR_line_MHz": 0.158}, "H6": {"Vzz_1e21_V_per_m2": 2.89, "asymmetry": 0.07, "isotope": "2H", "quadrupole_coupling_size_MHz": 0.2, "highest_NQR_line_MHz": 0.154}, "H7": {"Vzz_1e21_V_per_m2": 2.89, "asymmetry": 0.06, "isotope": "2H", "quadrupole_coupling_size_MHz": 0.2, "highest_NQR_line_MHz": 0.153}, "H8": {"Vzz_1e21_V_per_m2": 2.87, "asymmetry": 0.07, "isotope": "2H", "quadrupole_coupling_size_MHz": 0.199, "highest_NQR_line_MHz": 0.152}, "H9": {"Vzz_1e21_V_per_m2": 2.95, "asymmetry": 0.07, "isotope": "2H", "quadrupole_coupling_size_MHz": 0.204, "highest_NQR_line_MHz": 0.156}, "H10": {"Vzz_1e21_V_per_m2": 2.89, "asymmetry": 0.07, "isotope": "2H", "quadrupole_coupling_size_MHz": 0.199, "highest_NQR_line_MHz": 0.153}, "Pd": {"Vzz_1e21_V_per_m2": null}, "C1": {"Vzz_1e21_V_per_m2": 3.0, "asymmetry": 0.08}, "C2": {"Vzz_1e21_V_per_m2": -3.82, "asymmetry": 0.03}, "C3": {"Vzz_1e21_V_per_m2": 2.63, "asymmetry": 0.21}, "C4": {"Vzz_1e21_V_per_m2": -1.47, "asymmetry": 0.45}, "C5": {"Vzz_1e21_V_per_m2": -2.73, "asymmetry": 0.37}, "C6": {"Vzz_1e21_V_per_m2": 3.15, "asymmetry": 0.7}, "C7": {"Vzz_1e21_V_per_m2": 2.45, "asymmetry": 0.56}, "C8": {"Vzz_1e21_V_per_m2": 2.99, "asymmetry": 0.14}, "C9": {"Vzz_1e21_V_per_m2": -0.84, "asymmetry": 0.19}, "C10": {"Vzz_1e21_V_per_m2": 2.91, "asymmetry": 0.81}, "C11": {"Vzz_1e21_V_per_m2": -1.27, "asymmetry": 0.89}, "C12": {"Vzz_1e21_V_per_m2": 2.64, "asymmetry": 0.27}, "C13": {"Vzz_1e21_V_per_m2": -3.98, "asymmetry": 0.07}, "C14": {"Vzz_1e21_V_per_m2": 3.23, "asymmetry": 0.06}, "C15": {"Vzz_1e21_V_per_m2": -2.69, "asymmetry": 0.53}, "C16": {"Vzz_1e21_V_per_m2": 3.06, "asymmetry": 0.06}, "C17": {"Vzz_1e21_V_per_m2": 2.32, "asymmetry": 0.11}, "C18": {"Vzz_1e21_V_per_m2": 3.08, "asymmetry": 0.23}, "C19": {"Vzz_1e21_V_per_m2": 2.35, "asymmetry": 0.29}, "O1": {"Vzz_1e21_V_per_m2": -11.4, "asymmetry": 0.7, "isotope": "17O", "quadrupole_coupling_size_MHz": 7.04, "highest_NQR_line_MHz": 1.96}, "O2": {"Vzz_1e21_V_per_m2": -11.5, "asymmetry": 0.76, "isotope": "17O", "quadrupole_coupling_size_MHz": 7.11, "highest_NQR_line_MHz": 1.96}, "F1": {"Vzz_1e21_V_per_m2": 27.4, "asymmetry": 0.03}, "F2": {"Vzz_1e21_V_per_m2": 27.6, "asymmetry": 0.03}, "F3": {"Vzz_1e21_V_per_m2": 27.7, "asymmetry": 0.02}, "F4": {"Vzz_1e21_V_per_m2": 27.5, "asymmetry": 0.04}, "F5": {"Vzz_1e21_V_per_m2": 27.2, "asymmetry": 0.04}, "F6": {"Vzz_1e21_V_per_m2": 27.2, "asymmetry": 0.02}}}, "ground_state": {"method": "r²SCAN+rVV10", "program": "dft", "energy_above_hull_meV_per_atom": 314, "magnetic_order": "none"}, "notes_on_the_results": {"notes": ["In 10²¹ V/m², Vzz comes out as −12.4 (asymmetry 0.93) at Pd. That isn't given as a value, since it's what is left of large parts that cancel, on which our codes have disagreed.", "By Löwdin's projections, N1's p orbital along the axis of Vzz holds 1.16 electrons, and the two across it 1.40 each on average; N2's p orbital along the axis of Vzz holds 1.50 electrons, and the two across it 1.25 each on average. These counts move charge from anions to cations, so they compare only between sites with like neighbours, and to about 0.03 electron. In our tests such counts followed large changes of a gradient, but not always those of about 10%.", "Where the asymmetry is near 1, Vzz's sign and axis say little.", "The remaining notes are on the crystal's structure and ground state.", "In our tests on crystals of molecules, so narrow a gap in r²SCAN+rVV10 was typically 25 to 40% narrower than HSE06's."]}, "run_times": {"this_property": ["r²SCAN+rVV10 single point with electric field gradients (80 atoms, 56 k-points): 60 s on 16 vCPUs (Intel Xeon).", "r²SCAN+rVV10 single point (80 atoms, 56 k-points): 1.9 min on 16 vCPUs (Intel Xeon).", "Together these used 46 vCPU-minutes."]}}